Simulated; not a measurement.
{"material": "OsB₂ on 4H-SiC(0001)", "family": "contacts to silicon carbide", "design": {"semiconductor": "4H-SiC", "face": "(0001)", "contact": "OsB2"}, "name": "OsB₂ on 4H-SiC(0001)", "semiconductor": "4H-SiC", "semiconductor_face": "(0001)", "contact": "OsB2", "contact_structure": "relaxed from COD 1510804", "contact_space_group": "Pmmn", "spin": "none, so any magnetic order is left out", "terminating_element": null, "segregated_element": null, "method": "Periodic cells of alternating semiconductor and contact, each with two interfaces and its own orientation of the contact, which takes the strain. The learned potential PET-MAD chose each cell's endings and arrangement. Our DFT code then relaxed all but the semiconductor's middle in r²SCAN (PAW, 480 eV). A barrier joins r²SCAN's Fermi level to the bulk's HSE06 band edges through the electrostatic potential in that middle, with spin–orbit coupling in the valence edge. It is the named face's, and the interface energy is the mean of that face's and the opposite one's. The interface energy is against the bulk semiconductor and the strained contact, whose strain energy is the learned potential's, at the chemical potentials given, which are in the middle of any range that is left free, and against the pure element for any added atoms. That with no reservoir has each cell at the potentials that favour it least, of those that the two crystals allow. A relaxation has settled once its forces are under 0.12 eV/Å and the next step promises under 0.03 eV, or once they are under 0.35 eV/Å and two steps have gained under 0.03 eV.", "check_against_measurements": {"summary": "This method failed its comparison with measurements on such contacts. Against 8 published barriers of cleanly laid or reacted contacts on bare 6H-SiC, it was 0.39 eV off (root mean square), and 0.18 eV too high on average. Seven more, on oxygen-covered 3C-SiC, were 0.71 eV too low. Over all 15, the difference between two contacts was 0.51 eV off, which is worse than the 0.41 eV of predicting none, and had the right sign in only 12 of 23 pairs that differ by 0.2 eV or more. Most compounds, and interface energies, are unchecked. The calculated gaps are 0.11 to 0.14 eV under the measured ones in Hara's thesis (Kyoto University). So these values are this method's, and aren't known to be a real contact's.", "properties": {}}, "notes": ["with one cell, the barrier is that of the arrangement found, and another search could give a different one", "on this polar face the barrier is rough, as the potential's slope in the semiconductor's middle is followed in a straight line to the face", "every interface is clean and at 0 K; the search lets the outer 3 to 4 Å of each crystal mix, which for a reactive metal can take up most or all of the contact, as that may be only 11 Å thick", "the search is short and can miss the lowest arrangement, and the barriers have no image lowering or band bending", "the k-mesh is shifted to leave out the zone's centre, so states at a band's very edge aren't sampled; a negative barrier means that the Fermi level lies in the band, and its size is rough", "VASP supplied the band edges' small steps from the k-mesh to the true extrema, and the spin–orbit shift", "the search could add or remove outer atoms, so the element that meets the contact needn't be the one that usually ends this face"], "electron_barrier_eV": 1.89, "hole_barrier_eV": 1.25, "hse06_band_gap_eV": 3.14, "interface_energy_J_per_m2": 1.77, "interface_energy_with_no_reservoir_J_per_m2": 2.25, "values_are": "means over the cells", "cells_without_a_result": 0, "barrier_standard_error_eV": 0.27, "barrier_standard_error_is": "from the 0.27 eV by which such a contact's cells usually scatter", "chemical_potentials_against_the_elements_eV": {"Si": -0.36, "C": -0.36, "Os": -0.35, "B": -0.17}, "cells": [{"contact_face": "(110)", "contact_strains_percent": [0.6, -3.1], "area_angstrom2": 65.5, "formula": "C72B66Os36Si80", "electron_barrier_eV": 1.89, "hole_barrier_eV": 1.25, "interface_energy_J_per_m2": 1.77, "rough_electron_barrier_at_the_opposite_face_eV": 1.3, "k_mesh": [6, 2, 1], "largest_force_eV_per_angstrom": 0.119, "relaxation_settled": true, "thickest_mixed_layer_angstrom": 0.0, "contact_atoms": 102, "contact_atoms_over_3.6_angstrom_from_the_semiconductors": 68, "structure_from_the_learned_potential": {"lattice_angstrom": [[0.0, 5.327, 0.0], [-12.303, 0.0, 0.0], [-4.915, -0.257, 39.116]], "species": ["B", "B", "B", "B", "B", "B", "Os", "Os", "Os", "Os", "Os", "Os", "B", "B", "B", "B", "B", "B", "B", "B", "B", "B", "B", "B", "Os", "Os", "Os", "Os", "Os", "Os", "Si", "Si", "Si", "Si", "Si", "Si", "Si", "Si", "C", "C", "C", "C", "C", "C", "C", "C", "Si", "Si", "Si", "Si", "Si", "Si", "Si", "Si", "C", "C", "C", "C", "C", "C", "C", "C", "Si", "Si", "Si", "Si", "Si", "Si", "Si", "Si", "C", "C", "C", "C", "C", "C", "C", "C", "Si", "Si", "Si", "Si", "Si", "Si", "Si", "Si", "C", "C", "C", "C", "C", "C", "C", "C", "Si", "Si", "Si", "Si", "Si", "Si", "Si", "Si", "C", "C", "C", "C", "C", "C", "C", "C", "Si", "Si", "Si", "Si", "Si", "Si", "Si", "Si", "C", "C", "C", "C", "C", "C", "C", "C", "Si", "Si", "Si", "Si", "Si", "Si", "Si", "Si", "C", "C", "C", "C", "C", "C", "C", "C", "Si", "Si", "Si", "Si", "Si", "Si", "Si", "Si", "C", "C", "C", "C", "C", "C", "C", "C", "Si", "Si", "Si", "Si", "Si", "Si", "Si", "Si", "C", "C", "C", "C", "C", "C", "C", "C", "Si", "Si", "Si", "Si", "Si", "Si", "Si", "Si", "B", "B", "B", "B", "B", "B", "Os", "Os", "Os", "Os", "Os", "Os", "B", "B", "B", "B", "B", "B", "B", "B", "B", "B", "B", "B", "Os", "Os", "Os", "Os", "Os", "Os", "B", "B", "B", "B", "B", "B", "B", "B", "B", "B", "B", "B", "Os", "Os", "Os", "Os", "Os", "Os", "B", "B", "B", "B", "B", "B", "B", "B", "B", "B", "B", "B", "Os", "Os", "Os", "Os", "Os", "Os", "B", "B", "B", "B", "B", "B"], "cartesian_positions_angstrom": [[-12.097, 0.323, -16.764], [-10.975, 2.99, -16.762], [-7.993, 0.343, -16.741], [-2.775, 3.01, -16.742], [-3.883, 0.355, -16.722], [-6.885, 3.021, -16.719], [-10.113, 4.902, -16.262], [-0.656, 2.234, -16.266], [-8.861, 2.223, -16.228], [-1.908, 4.889, -16.226], [-6.007, 4.947, -16.215], [-4.761, 2.28, -16.22], [-12.081, 4.16, -15.75], [-10.992, 1.499, -15.752], [-8.003, 4.188, -15.708], [-2.767, 1.526, -15.71], [-6.879, 1.541, -15.669], [-3.891, 4.202, -15.667], [-3.816, 1.96, -14.289], [-6.955, 4.626, -14.285], [-12.063, 1.79, -14.282], [-11.011, 4.453, -14.279], [-8.018, 1.793, -14.226], [-2.752, 4.458, -14.227], [-9.001, 3.699, -13.85], [-1.771, 1.035, -13.855], [-0.69, 3.695, -13.812], [-10.084, 1.027, -13.813], [-4.917, 3.935, -13.723], [-5.854, 1.27, -13.724], [-10.915, 2.849, -12.505], [-12.156, 0.184, -12.506], [-7.262, 2.83, -12.428], [-3.506, 0.158, -12.431], [-1.979, 2.635, -12.134], [-8.792, 5.296, -12.133], [-6.417, 5.161, -12.015], [-4.353, 2.495, -12.017], [-10.791, 2.707, -10.537], [-12.28, 0.042, -10.538], [-7.63, 2.655, -10.474], [-3.138, 5.318, -10.476], [-1.567, 2.642, -10.333], [-9.2, 5.308, -10.331], [-6.132, 5.311, -10.214], [-4.635, 2.647, -10.215], [-9.225, 1.802, -9.874], [-1.542, 4.464, -9.876], [-10.776, 4.455, -9.835], [-12.293, 1.791, -9.836], [-6.164, 1.766, -9.684], [-3.085, 1.742, -9.691], [-4.603, 4.429, -9.685], [-7.682, 4.407, -9.689], [-9.231, 1.791, -7.944], [-1.535, 4.454, -7.944], [-10.776, 4.439, -7.928], [-12.293, 1.774, -7.929], [-3.071, 1.755, -7.83], [-7.696, 4.419, -7.828], [-6.166, 1.776, -7.818], [-4.6, 4.44, -7.818], [-10.762, 0.89, -7.287], [-0.003, 3.553, -7.287], [-9.248, 3.545, -7.252], [-1.518, 0.881, -7.252], [-3.054, 3.552, -7.237], [-7.711, 0.889, -7.235], [-6.15, 3.55, -7.196], [-4.616, 0.886, -7.196], [-12.305, 3.55, -5.379], [-1.526, 0.883, -5.358], [-9.238, 3.547, -5.357], [-10.764, 0.886, -5.378], [-6.151, 3.554, -5.322], [-7.702, 0.889, -5.346], [-3.063, 3.553, -5.347], [-4.614, 0.89, -5.322], [-10.771, 4.44, -4.734], [-12.298, 1.776, -4.734], [-7.699, 4.439, -4.721], [-9.236, 1.775, -4.724], [-4.607, 4.438, -4.713], [-6.158, 1.774, -4.713], [-1.529, 4.438, -4.724], [-3.066, 1.775, -4.721], [-10.765, 4.44, -2.836], [-12.303, 1.776, -2.836], [-7.69, 4.44, -2.836], [-9.227, 1.776, -2.836], [-4.614, 4.44, -2.836], [-6.152, 1.776, -2.836], [-1.538, 4.44, -2.836], [-3.076, 1.776, -2.836], [-9.227, 5.327, -2.205], [-10.765, 2.664, -2.205], [-6.152, 5.327, -2.205], [-7.69, 2.664, -2.205], [-3.076, 5.327, -2.205], [-4.614, 2.664, -2.205], [0.0, 0.0, -2.205], [-1.538, 2.664, -2.205], [-9.227, 5.327, -0.312], [-10.765, 2.664, -0.312], [-6.152, 5.327, -0.312], [-7.69, 2.664, -0.312], [-3.076, 5.327, -0.312], [-4.614, 2.664, -0.312], [0.0, 0.0, -0.312], [-1.538, 2.664, -0.312], [-10.765, 4.44, 0.312], [-12.303, 1.776, 0.312], [-7.69, 4.44, 0.312], [-9.227, 1.776, 0.312], [-4.614, 4.44, 0.312], [-6.152, 1.776, 0.312], [-1.538, 4.44, 0.312], [-3.076, 1.776, 0.312], [-10.765, 4.44, 2.199], [-12.303, 1.776, 2.199], [-7.69, 4.44, 2.199], [-9.227, 1.776, 2.199], [-4.614, 4.44, 2.199], [-6.152, 1.776, 2.199], [-1.538, 4.44, 2.199], [-3.076, 1.776, 2.199], [-12.303, 3.552, 2.83], [-1.538, 0.888, 2.83], [-9.227, 3.552, 2.83], [-10.765, 0.888, 2.83], [-6.152, 3.552, 2.83], [-7.69, 0.888, 2.83], [-3.076, 3.552, 2.83], [-4.614, 0.888, 2.83], [-12.303, 3.552, 4.727], [-1.537, 0.891, 4.722], [-9.23, 3.546, 4.727], [-10.766, 0.887, 4.726], [-6.152, 3.555, 4.72], [-7.689, 0.882, 4.723], [-3.072, 3.559, 4.72], [-4.612, 0.896, 4.72], [-10.767, 4.441, 5.358], [-12.305, 1.774, 5.357], [-7.694, 4.431, 5.355], [-9.224, 1.768, 5.357], [-4.611, 4.447, 5.342], [-6.155, 1.779, 5.345], [-1.534, 4.445, 5.354], [-3.073, 1.784, 5.348], [-4.61, 4.457, 7.22], [-6.157, 1.781, 7.225], [-3.075, 1.796, 7.23], [-10.768, 4.44, 7.246], [-0.003, 1.775, 7.245], [-1.534, 4.452, 7.242], [-7.694, 4.418, 7.243], [-9.219, 1.755, 7.246], [-6.16, 5.332, 7.845], [-10.756, 2.657, 7.858], [-4.622, 2.682, 7.853], [-3.072, 0.024, 7.865], [-1.537, 2.68, 7.883], [-9.224, 5.304, 7.896], [-12.303, 5.33, 7.903], [-7.69, 2.642, 7.901], [-10.74, 2.65, 9.713], [-6.168, 5.334, 9.707], [-4.638, 2.712, 9.724], [-3.08, 0.057, 9.753], [-1.536, 2.694, 9.784], [-9.221, 5.27, 9.805], [-12.304, 0.009, 9.829], [-7.687, 2.607, 9.83], [-4.629, 4.497, 10.352], [-3.109, 1.841, 10.39], [-12.278, 1.815, 10.408], [-7.631, 4.39, 10.422], [-1.588, 4.464, 10.437], [-9.265, 1.714, 10.444], [-6.096, 1.741, 10.441], [-10.776, 4.381, 10.456], [-4.676, 4.781, 12.32], [-11.854, 2.135, 12.369], [-3.517, 2.107, 12.363], [-0.64, 4.814, 12.569], [-8.804, 4.862, 12.58], [-7.675, 2.196, 12.633], [-10.888, 4.088, 12.928], [-9.669, 1.428, 12.932], [-5.641, 1.411, 12.924], [-6.842, 4.077, 12.952], [-2.616, 4.032, 13.027], [-1.504, 1.348, 13.098], [-4.658, 3.284, 13.341], [-3.628, 0.606, 13.373], [-11.783, 0.657, 13.404], [-0.547, 3.262, 13.437], [-8.826, 3.332, 13.435], [-7.694, 0.658, 13.444], [-4.697, 0.962, 14.896], [-3.584, 3.619, 14.902], [-7.676, 3.652, 14.932], [-11.783, 3.641, 14.945], [-8.805, 0.988, 14.943], [-0.6, 0.966, 14.954], [-5.558, 2.889, 15.38], [-10.916, 0.238, 15.429], [-2.731, 0.22, 15.403], [-6.816, 0.248, 15.432], [-9.664, 2.908, 15.44], [-1.453, 2.904, 15.444], [-8.796, 4.814, 15.932], [-0.599, 4.808, 15.939], [-4.702, 4.797, 15.91], [-7.678, 2.153, 15.925], [-11.778, 2.146, 15.945], [-3.582, 2.133, 15.908], [-8.809, 2.46, 17.404], [-0.603, 2.456, 17.413], [-4.713, 2.446, 17.374], [-7.675, 5.125, 17.401], [-11.773, 5.124, 17.41], [-3.578, 5.11, 17.389], [-9.658, 4.376, 17.916], [-1.458, 4.374, 17.913], [-5.561, 4.358, 17.88], [-6.826, 1.713, 17.913], [-10.924, 1.71, 17.923], [-2.725, 1.698, 17.88], [-8.807, 0.962, 18.423], [-0.607, 0.959, 18.424], [-4.708, 0.95, 18.396], [-7.677, 3.625, 18.419], [-11.776, 3.626, 18.427], [-3.578, 3.612, 18.398], [-8.81, 3.939, 19.894], [-0.607, 3.934, 19.895], [-4.712, 3.922, 19.866], [-7.681, 1.273, 19.892], [-11.782, 1.278, 19.9], [-3.578, 1.262, 19.868], [-9.663, 0.528, 20.408], [-1.463, 0.521, 20.402], [-5.565, 0.51, 20.372], [-6.826, 3.186, 20.402], [-10.928, 3.195, 20.415], [-2.724, 3.176, 20.377], [-8.813, 2.445, 20.912], [-0.608, 2.438, 20.916], [-4.706, 2.426, 20.88], [-7.682, 5.102, 20.915], [-11.78, 5.11, 20.915], [-3.584, 5.09, 20.88]]}, "structure_relaxed_in_r2scan": {"lattice_angstrom": [[0.0, 5.327, 0.0], [-12.303, 0.0, 0.0], [-5.038, -0.31, 39.076]], "species": ["B", "B", "B", "B", "B", "B", "Os", "Os", "Os", "Os", "Os", "Os", "B", "B", "B", "B", "B", "B", "B", "B", "B", "B", "B", "B", "Os", "Os", "Os", "Os", "Os", "Os", "Si", "Si", "Si", "Si", "Si", "Si", "Si", "Si", "C", "C", "C", "C", "C", "C", "C", "C", "Si", "Si", "Si", "Si", "Si", "Si", "Si", "Si", "C", "C", "C", "C", "C", "C", "C", "C", "Si", "Si", "Si", "Si", "Si", "Si", "Si", "Si", "C", "C", "C", "C", "C", "C", "C", "C", "Si", "Si", "Si", "Si", "Si", "Si", "Si", "Si", "C", "C", "C", "C", "C", "C", "C", "C", "Si", "Si", "Si", "Si", "Si", "Si", "Si", "Si", "C", "C", "C", "C", "C", "C", "C", "C", "Si", "Si", "Si", "Si", "Si", "Si", "Si", "Si", "C", "C", "C", "C", "C", "C", "C", "C", "Si", "Si", "Si", "Si", "Si", "Si", "Si", "Si", "C", "C", "C", "C", "C", "C", "C", "C", "Si", "Si", "Si", "Si", "Si", "Si", "Si", "Si", "C", "C", "C", "C", "C", "C", "C", "C", "Si", "Si", "Si", "Si", "Si", "Si", "Si", "Si", "C", "C", "C", "C", "C", "C", "C", "C", "Si", "Si", "Si", "Si", "Si", "Si", "Si", "Si", "B", "B", "B", "B", "B", "B", "Os", "Os", "Os", "Os", "Os", "Os", "B", "B", "B", "B", "B", "B", "B", "B", "B", "B", "B", "B", "Os", "Os", "Os", "Os", "Os", "Os", "B", "B", "B", "B", "B", "B", "B", "B", "B", "B", "B", "B", "Os", "Os", "Os", "Os", "Os", "Os", "B", "B", "B", "B", "B", "B", "B", "B", "B", "B", "B", "B", "Os", "Os", "Os", "Os", "Os", "Os", "B", "B", "B", "B", "B", "B"], "cartesian_positions_angstrom": [[-12.094, 0.33, -16.727], [-10.977, 2.994, -16.728], [-7.981, 0.329, -16.738], [-2.784, 2.994, -16.739], [-3.884, 0.336, -16.718], [-6.886, 2.998, -16.718], [-10.115, 4.911, -16.247], [-0.651, 2.248, -16.244], [-8.84, 2.216, -16.253], [-1.927, 4.882, -16.258], [-5.993, 4.918, -16.249], [-4.775, 2.256, -16.256], [-12.086, 4.181, -15.724], [-10.983, 1.518, -15.725], [-7.988, 4.188, -15.72], [-2.78, 1.526, -15.722], [-6.882, 1.512, -15.674], [-3.884, 4.176, -15.674], [-3.853, 1.987, -14.308], [-6.913, 4.653, -14.304], [-12.052, 1.817, -14.206], [-11.015, 4.482, -14.206], [-8.012, 1.796, -14.196], [-2.752, 4.46, -14.198], [-9.008, 3.69, -13.882], [-1.756, 1.028, -13.885], [-0.699, 3.681, -13.78], [-10.063, 1.022, -13.783], [-4.9, 3.951, -13.711], [-5.864, 1.284, -13.71], [-10.903, 2.844, -12.501], [-12.168, 0.181, -12.501], [-7.265, 2.887, -12.415], [-3.498, 0.225, -12.415], [-2.002, 2.58, -12.126], [-8.765, 5.244, -12.125], [-6.413, 5.157, -12.014], [-4.356, 2.493, -12.015], [-10.793, 2.71, -10.541], [-12.278, 0.048, -10.54], [-7.629, 2.667, -10.468], [-3.134, 5.332, -10.469], [-1.575, 2.642, -10.328], [-9.193, 5.306, -10.328], [-6.122, 5.323, -10.214], [-4.643, 2.66, -10.215], [-9.223, 1.804, -9.878], [-1.543, 4.467, -9.877], [-10.774, 4.458, -9.833], [-12.297, 1.795, -9.832], [-6.164, 1.775, -9.68], [-3.094, 1.753, -9.678], [-4.6, 4.44, -9.681], [-7.673, 4.417, -9.679], [-9.23, 1.794, -7.943], [-1.531, 4.457, -7.942], [-10.776, 4.441, -7.926], [-12.29, 1.775, -7.925], [-3.075, 1.758, -7.822], [-7.693, 4.421, -7.822], [-6.168, 1.777, -7.815], [-4.599, 4.44, -7.815], [-10.761, 0.891, -7.285], [-0.001, 3.554, -7.287], [-9.248, 3.546, -7.252], [-1.518, 0.884, -7.254], [-3.054, 3.556, -7.237], [-7.711, 0.891, -7.235], [-6.149, 3.55, -7.196], [-4.618, 0.886, -7.197], [-12.307, 3.549, -5.377], [-1.527, 0.882, -5.357], [-9.239, 3.546, -5.355], [-10.764, 0.885, -5.376], [-6.15, 3.555, -5.321], [-7.702, 0.89, -5.344], [-3.062, 3.554, -5.347], [-4.614, 0.891, -5.322], [-10.772, 4.438, -4.734], [-12.298, 1.775, -4.734], [-7.699, 4.439, -4.72], [-9.237, 1.774, -4.723], [-4.607, 4.44, -4.712], [-6.157, 1.776, -4.712], [-1.529, 4.438, -4.723], [-3.066, 1.776, -4.72], [-10.765, 4.44, -2.836], [-12.303, 1.776, -2.836], [-7.69, 4.44, -2.836], [-9.227, 1.776, -2.836], [-4.614, 4.44, -2.836], [-6.152, 1.776, -2.836], [-1.538, 4.44, -2.836], [-3.076, 1.776, -2.836], [-9.227, 5.327, -2.205], [-10.765, 2.664, -2.205], [-6.152, 5.327, -2.205], [-7.69, 2.664, -2.205], [-3.076, 5.327, -2.205], [-4.614, 2.664, -2.205], [0.0, 0.0, -2.205], [-1.538, 2.664, -2.205], [-9.227, 5.327, -0.312], [-10.765, 2.664, -0.312], [-6.152, 5.327, -0.312], [-7.69, 2.664, -0.312], [-3.076, 5.327, -0.312], [-4.614, 2.664, -0.312], [0.0, 0.0, -0.312], [-1.538, 2.664, -0.312], [-10.765, 4.44, 0.312], [-12.303, 1.776, 0.312], [-7.69, 4.44, 0.312], [-9.227, 1.776, 0.312], [-4.614, 4.44, 0.312], [-6.152, 1.776, 0.312], [-1.538, 4.44, 0.312], [-3.076, 1.776, 0.312], [-10.765, 4.44, 2.199], [-12.303, 1.776, 2.199], [-7.69, 4.44, 2.199], [-9.227, 1.776, 2.199], [-4.614, 4.44, 2.199], [-6.152, 1.776, 2.199], [-1.538, 4.44, 2.199], [-3.076, 1.776, 2.199], [-12.303, 3.552, 2.83], [-1.538, 0.888, 2.83], [-9.227, 3.552, 2.83], [-10.765, 0.888, 2.83], [-6.152, 3.552, 2.83], [-7.69, 0.888, 2.83], [-3.076, 3.552, 2.83], [-4.614, 0.888, 2.83], [-12.299, 3.555, 4.722], [-1.536, 0.892, 4.72], [-9.224, 3.547, 4.724], [-10.761, 0.889, 4.723], [-6.144, 3.553, 4.722], [-7.684, 0.882, 4.724], [-3.068, 3.556, 4.721], [-4.609, 0.894, 4.722], [-10.76, 4.442, 5.349], [-12.302, 1.779, 5.348], [-7.685, 4.43, 5.352], [-9.219, 1.768, 5.353], [-4.603, 4.445, 5.347], [-6.148, 1.779, 5.348], [-1.532, 4.446, 5.351], [-3.07, 1.783, 5.351], [-4.594, 4.453, 7.231], [-6.144, 1.78, 7.234], [-3.068, 1.794, 7.237], [-10.752, 4.444, 7.235], [0.005, 1.786, 7.233], [-1.525, 4.456, 7.238], [-7.682, 4.423, 7.243], [-9.214, 1.76, 7.243], [-6.144, 5.329, 7.848], [-10.749, 2.665, 7.849], [-4.61, 2.679, 7.868], [-3.057, 0.024, 7.874], [-1.53, 2.686, 7.875], [-9.212, 5.308, 7.886], [-12.287, 5.34, 7.872], [-7.683, 2.643, 7.889], [-10.735, 2.661, 9.706], [-6.146, 5.329, 9.71], [-4.624, 2.7, 9.759], [-3.051, 0.046, 9.774], [-1.528, 2.705, 9.777], [-9.203, 5.277, 9.81], [-12.264, 0.029, 9.772], [-7.686, 2.616, 9.82], [-4.611, 4.49, 10.377], [-3.078, 1.83, 10.399], [-12.267, 1.824, 10.381], [-7.615, 4.398, 10.41], [-1.514, 4.485, 10.407], [-9.271, 1.727, 10.426], [-6.108, 1.731, 10.448], [-10.769, 4.388, 10.447], [-4.812, 4.782, 12.34], [-11.974, 2.113, 12.34], [-3.643, 2.118, 12.427], [-0.814, 4.783, 12.458], [-8.937, 4.843, 12.564], [-7.817, 2.18, 12.582], [-10.993, 4.08, 12.957], [-9.802, 1.412, 12.951], [-5.785, 1.414, 12.969], [-6.963, 4.072, 12.973], [-2.779, 4.016, 13.076], [-1.675, 1.343, 13.099], [-4.809, 3.288, 13.334], [-3.776, 0.597, 13.38], [-11.94, 0.628, 13.334], [-0.687, 3.257, 13.387], [-8.955, 3.312, 13.412], [-7.819, 0.648, 13.422], [-4.837, 0.937, 14.929], [-3.712, 3.595, 14.928], [-7.813, 3.622, 14.947], [-11.917, 3.602, 14.931], [-8.946, 0.958, 14.952], [-0.745, 0.932, 14.937], [-5.706, 2.871, 15.411], [-11.05, 0.207, 15.407], [-2.874, 0.206, 15.457], [-6.96, 0.218, 15.444], [-9.799, 2.882, 15.444], [-1.579, 2.873, 15.459], [-8.938, 4.786, 15.919], [-0.73, 4.782, 15.911], [-4.832, 4.772, 15.919], [-7.821, 2.124, 15.915], [-11.922, 2.108, 15.92], [-3.722, 2.119, 15.908], [-8.938, 2.415, 17.407], [-0.729, 2.404, 17.408], [-4.839, 2.413, 17.395], [-7.814, 5.077, 17.406], [-11.912, 5.077, 17.395], [-3.718, 5.069, 17.407], [-9.794, 4.335, 17.905], [-1.591, 4.326, 17.894], [-5.698, 4.329, 17.9], [-6.952, 1.67, 17.892], [-11.052, 1.663, 17.899], [-2.858, 1.666, 17.891], [-8.931, 0.924, 18.392], [-0.731, 0.918, 18.392], [-4.833, 0.922, 18.389], [-7.814, 3.587, 18.392], [-11.914, 3.586, 18.388], [-3.715, 3.584, 18.391], [-8.93, 3.889, 19.876], [-0.726, 3.885, 19.876], [-4.833, 3.887, 19.879], [-7.813, 1.221, 19.877], [-11.915, 1.224, 19.876], [-3.711, 1.224, 19.876], [-9.789, 0.48, 20.367], [-1.589, 0.471, 20.363], [-5.694, 0.482, 20.368], [-6.953, 3.134, 20.362], [-11.054, 3.143, 20.365], [-2.848, 3.146, 20.362], [-8.937, 2.403, 20.857], [-0.729, 2.396, 20.871], [-4.825, 2.4, 20.864], [-7.812, 5.06, 20.871], [-11.907, 5.066, 20.858], [-3.713, 5.064, 20.862]]}}], "notes_on_the_results": {"notes": ["the search could add or remove atoms at the chemical potentials given, as if from a reservoir, and the interface energy includes what that gained; had the two crystals been their only source, with pure elements left over, the same cells would give 2.25 J/m², or less if those elements reacted in turn"]}, "run_times": ["structure search with the learned potential PET-MAD, 3 runs (166 to 273 atoms): 1,101 to 1,461 s each on 16 vCPUs (AMD EPYC).", "r²SCAN relaxation in our DFT code (254 atoms): 674 s on 16 vCPUs (AMD EPYC).", "r²SCAN single point in our DFT code (254 atoms): 896 s on 16 vCPUs (AMD EPYC)."]}